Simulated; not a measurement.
{"formula": "Mg2Cr3VS8", "space_group": "R-3m", "property": "lattice thermal conductivity", "of": {"temperature_K": 600}, "method": {"name": "the phonons' Boltzmann equation with three-phonon, four-phonon and isotope scattering but none by spins, and wave-like tunnelling between branches, on forces from r²SCAN", "program": "The DFT code, phono3py 4.13 and FourPhonon 1.3, with our own scripts for the force constants", "known_error": "In our test of r²SCAN near 300 K on 44 crystals that are bonded in three dimensions, it lay typically 13% above single crystals' measured values and 50% above polycrystals', and one in ten was off by a factor of 2. None of those was a metal or a magnet, or held hydrogen."}, "notes": ["The crystal is taken as perfectly ordered, and any mixing of its elements on one kind of site, as in a solid solution, would usually lower the conductivity, and greatly if their masses differ widely.", "The conductivity is a mean over directions, for the perfect lattice as it is at 0 K, whether or not that survives to this temperature.", "The force constants were fitted to the forces in 46 randomly displaced supercells, with Born charges found by perturbation theory with PBEsol+U, on the crystal as relaxed in that, with a U of 2.8 eV on Cr and 2.4 eV on V.", "The strongest bonds set the cubic forces' share, which says little of a loosely held atom.", "The carriers' medians are weighted by the heat that each mode carries, and that of the free path needn't be the product of the other two. These medians follow whichever modes still carry the heat, so more scattering can raise them.", "Branches are counted from the lowest at each wavevector.", "The phonons' mesh has 729 wavevectors, and a listed mode's share of the heat is that of all its equivalent wavevectors together. The modes nearest Γ also stand for the longer waves that the mesh misses, so their shares, and those of the lowest frequencies, depend on the mesh.", "Tunnelling between branches is in the conductivity, and is left out of the shares of the heat and of the medians.", "An element's sites are numbered in the order in which the structure lists them.", "The heat capacity and the diffusivity too are the vibrations' alone.", "Wavevectors q are in the reciprocal axes of the conventional cell.", "The remaining notes are on the crystal's structure and ground state.", "r²SCAN can choose the wrong magnetic order, or give one to a crystal that really has none."], "caution": "The crystal's structure or ground state is in some doubt; see the notes after the results.", "structure": {"cell": {"a": 7.219, "c": 17.659}, "sites": [["Mg", "6c", 0, 0, 0.3754], ["Cr", "9d", 0.5, 0, 0.5], ["V", "3a", 0, 0, 0], ["S", "6c", 0, 0, 0.2375], ["S", "18h", 0.1509, 0.8491, 0.0883]], "relaxed_in": "r²SCAN", "starting_structure": "a calculated one from the Materials Project"}, "values": {"conductivity_W_per_m_K": 3.3, "conductivity_by_axis_W_per_m_K": {"a": 3.6, "b": 3.6, "c": 2.7}, "isotopically_pure_conductivity_W_per_m_K": 3.3, "conductivity_in_100_nm_grains_W_per_m_K": 2.2, "conductivity_by_axis_within_one_100_nm_grain_W_per_m_K": {"a": 2.4, "b": 2.4, "c": 1.9}, "frequency_below_which_heat_is_carried_in_100_nm_grains_cm-1": {"50%": 73, "90%": 218}, "percent_of_heat_by_the_lowest_three_branches_in_100_nm_grains": 71, "lattice_thermal_diffusivity_mm2_per_s": 1.6, "isochoric_heat_capacity_MJ_per_m3_K": 2.11, "heat_carriers": {"median_free_path_nm": 29, "median_speed_km_per_s": 3.6, "median_lifetime_ps": 7.3, "percent_of_heat_capacity_that_carries_half_the_heat": 0.38}, "frequency_below_which_heat_is_carried_cm-1": {"50%": 54, "90%": 173}, "percent_of_heat_by_frequency_cm-1": {"0 to 25": 9, "25 to 50": 39, "50 to 75": 20, "75 to 100": 12, "100 to 125": 4, "125 to 150": 4, "150 to 175": 2, "175 to 200": 2, "200 to 225": 2, "225 to 250": 1, "over 250": 5}, "percent_of_heat_by_branch": {"1": 12, "2": 33, "3": 36, "4": 1, "5": 2, "6": 3, "7 to 42": 14}, "modes_that_carry_the_most_heat": [{"branch": 3, "at": "q = (1/9, 0, 0)", "equivalent_wavevectors": 6, "frequency_cm-1": 39, "speed_km_per_s": 6.6, "lifetime_ps": 45, "percent_of_heat": 14.8}, {"branch": 2, "at": "q = (1/9, 0, 0)", "equivalent_wavevectors": 6, "frequency_cm-1": 21, "speed_km_per_s": 3.6, "lifetime_ps": 74, "percent_of_heat": 7.4}, {"branch": 3, "at": "q = (0, 0, 1/3)", "equivalent_wavevectors": 2, "frequency_cm-1": 43, "speed_km_per_s": 6.7, "lifetime_ps": 30, "percent_of_heat": 4.2}, {"branch": 2, "at": "q = (0, 1/9, 1/3)", "equivalent_wavevectors": 6, "frequency_cm-1": 31, "speed_km_per_s": 4.0, "lifetime_ps": 33, "percent_of_heat": 3.6}, {"branch": 2, "at": "q = (1/9, 0, 1/3)", "equivalent_wavevectors": 6, "frequency_cm-1": 33, "speed_km_per_s": 3.8, "lifetime_ps": 34, "percent_of_heat": 3.5}, {"branch": 3, "at": "q = (1/9, 1/9, 0)", "equivalent_wavevectors": 6, "frequency_cm-1": 66, "speed_km_per_s": 6.1, "lifetime_ps": 13, "percent_of_heat": 2.9}, {"branch": 3, "at": "q = (2/9, 0, 0)", "equivalent_wavevectors": 6, "frequency_cm-1": 77, "speed_km_per_s": 6.1, "lifetime_ps": 11, "percent_of_heat": 2.2}, {"branch": 3, "at": "q = (0, 1/9, 1/3)", "equivalent_wavevectors": 6, "frequency_cm-1": 50, "speed_km_per_s": 5.8, "lifetime_ps": 6.9, "percent_of_heat": 1.7}], "heat_capacity_weighted_anharmonic_linewidth_percent_of_frequency": 2.8, "cubic_forces_at_classical_thermal_displacements_percent_of_harmonic": 24, "four_phonon_percent_of_heat_carrying_phonons_scattering": 9, "tunnelling_percent_of_conductivity": 12}, "ground_state": {"method": "r²SCAN", "program": "dft", "energy_above_hull_meV_per_atom": 19, "magnetic_order": "ferromagnetic", "kind_of_order_is_decided_in_this_method": false}, "notes_on_the_results": {"notes": ["The forces are those of the ferromagnetic state that was calculated, at 0 K. Its spins then have less symmetry than the crystal, so the fit averages the force constants over their domains, and misses the harmonic forces by 4.1%. Heat that the spins carry is left out, and so is their scattering of phonons. That scattering would lower the lattice's part, above all where the spins are disordered. In our test at 300 K, MnF₂, MnO and MnTe, and NiO and Fe₂O₃ with a U, came out at 0.7 to 1.4 times their measured conductivities, but Cr₂O₃ at 3.4 times.", "The conductivity would be 10% higher without four-phonon scattering, and unchanged in the relaxation-time approximation.", "Our own correction for the longest sound waves, which phono3py's mesh samples poorly, gives 14% of the conductivity.", "The grains' walls are taken to scatter every phonon. The conductivity in grains includes 0.39 W/(m K) of tunnelling, which was calculated again with the walls' scattering added to the modes' widths. The values by axis within one grain include tunnelling.", "Tunnelling isn't calculated again for the mean values without four-phonon scattering and with one isotope of each element, but is held at 0.39 W/(m K).", "By the fitted force constants, the lowest optical mode at Γ is 127 cm⁻¹, moving the atoms mostly perpendicular to c, with 51% of its kinetic energy on Cr and 49% on S (49% on S2); and the lowest mode of the waves that double the cell, at q = (0, 0, 3/2), is 46 cm⁻¹, moving the atoms mostly perpendicular to c, with 56% of its kinetic energy on S (39% on S2 and 17% on S1) and 42% on Cr. A mode can be low because its atoms are heavy, so these shares needn't show which atom is held most loosely.", "A separate calculation of its harmonic spectrum, by frozen waves, found no imaginary mode at its own wavevectors.", "The remaining notes are on the crystal's structure and ground state.", "The magnetic order is undecided, since an order that lay near or below parallel spins in rougher runs has no final run on this structure.", "A distortion to a lower symmetry strains the crystal by up to 0.6% and shifts atoms by up to 0.02 Å, which is averaged out in the structure that is given.", "Without a U, the gap in r²SCAN of a compound with moments on an open d shell can be several times too narrow."]}, "run_times": {"this_property": ["Drawing of randomly displaced supercells: 2 s on 4 vCPUs (AMD EPYC).", "r²SCAN single point, 50 runs (spin-polarised): from 94 s (84 atoms, 2×2×2 k-mesh) to 22 min (140 atoms, 18 k-points) on 16 vCPUs, summing to 6.0 h.", "PBEsol+U single point, 2 runs (28 atoms, 24 k-points, spin-polarised): 41 to 52 s each on 4 vCPUs (AMD EPYC).", "PBEsol+U single point, 2 runs (spin-polarised): 10 s (14 atoms, 144 k-points) and 38 s (28 atoms, 120 k-points) on 16 vCPUs.", "PBEsol+U search for the lowest filling of the orbitals (28 atoms, 4 k-points, spin-polarised, light settings): 3.3 min on 4 vCPUs (AMD EPYC).", "PBEsol+U relaxation, 2 runs (28 atoms, spin-polarised): 24 s (81 k-points, 2 steps) and 35 s (32 k-points, 6 steps) on 16 vCPUs (AMD EPYC).", "PBEsol+U single point with band energies, 2 runs (14 atoms, 144 k-points, spin-polarised): 14 s (bands at 5 k-points) and 25 s (bands at 141 k-points) on 16 vCPUs (AMD EPYC).", "PBEsol+U DFPT permittivity and Born charges with their ground state (14 atoms, 96 k-points, further k-points of its own for the field's response, spin-polarised): 2.4 min on 16 vCPUs (AMD EPYC).", "phono3py and FourPhonon, phonon Boltzmann transport with three-phonon scattering and randomly sampled four-phonon processes, after a fit of force constants to given forces (14 atoms, 729 three-phonon q-points): 8.2 min on 16 vCPUs (AMD EPYC).", "Together these used 99 vCPU-hours."]}}